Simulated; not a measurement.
{"material": "amorphous C₅₈H₂₃Si₁₃N₆ at 2.253 g/cm³", "nominal_atomic_percent": {"C": 58.0, "H": 23.0, "N": 6.0, "Si": 13.0}, "how_its_cells_were_made": "Learned potentials (NEPs) cooled 6 melts of about 118 atoms (starting temperature 4000 K) at 8.8 to 140 K/ps, at the stated density. Of several coolings of each, the amorphous one of lowest energy was annealed by the learned potential PET-MAD. The amorphous ones were 5 from NEP89. VASP, in r²SCAN+rVV10 without spin, then relaxed each glass's atoms at 0 K. Springs hindered gas molecules from forming while it was hot. The density is an input. So fast a quench leaves far more dangling bonds than a real film has, and the composition may really crystallise or unmix.", "remarks": ["Some of these results are doubtful; see the notes after them."], "cells": 5, "density": {"method": "It's an input.", "g_per_cm3": 2.25}, "pressure": {"method": "The static pressure at that density, in r²SCAN+rVV10 by our DFT code.", "known_error": "It was within 1.5 GPa of VASP's in 19 films. It depends on the quench, and isn't a prediction of a deposited film's stress.", "gpa": 3.1}, "thermal_conductivity": {"method": "Calculated by the harmonic theory of Allen and Feldman, in r²SCAN+rVV10 without spin, by our plane-wave PAW DFT code. That relaxed each cell's atoms again at its volume, to 0.003 eV/Å, and found its force constants by perturbation theory, at 500 eV and the k-point (¼, ¼, ¼). They were interpolated to 4×4×4 wavevectors. The long-ranged forces of the Born charges are left out in every cell, and the levels there are smeared by 0.05 eV. A mode's diffusivity sums its couplings to the others by the heat flux, and we gave that sum's delta function a Gaussian's standard deviation of 2.2 to 2.3 meV, which is four spacings of the lower half of the modes. The modes have Bose–Einstein statistics, and the structure is frozen at every temperature. Anharmonicity, the long free paths of sound waves, any electrons' heat and a film's interfaces are left out.", "known_error": "It failed its check, and can read far too low. For 17 films of silicon nitride, silicon and carbon at room temperature, it gave a median 0.7 of the measured value, and 0.4 to 1.0 for eight in ten. It told them apart no better than one constant does. Hydrogenated silicon came out at a third of the measured value, and a bulk diamond-like carbon at under a tenth. Three carbon films read 0.8 to 1.5 at room temperature, and 0.4 to 0.9 at 100 K.", "numerical_tests": "In tests on ten networks' cells, more k-points moved the value at 300 K by 1% or less, and the Born charges' forces by up to 3%. Twice the atoms raised silicon's by 11%. VASP's force constants, with our own sum, agreed within about 1% in one cell.", "cautions": ["Some of these results are doubtful; see the notes after them."], "at_300_k_w_per_m_k": 1.13, "its_standard_error_over_the_cells": 0.04, "by_cell_at_300_k_w_per_m_k": {"1": 0.999, "2": 1.15, "3": 1.08, "4": 1.15, "5": 1.26}, "thermal_diffusivity_at_300_k_mm2_per_s": 0.604, "by_temperature_w_per_m_k": {"100 K": 0.406, "150 K": 0.649, "200 K": 0.848, "250 K": 1.01, "300 K": 1.13, "400 K": 1.3, "500 K": 1.42, "600 K": 1.49}, "notes_on_the_results": {"cautions": ["In every cell, halving or doubling the Gaussian changes the value at 100 K by 12 to 16%.", "Cell 5: Its response to a field was very uneven, or off by over 10% by the program's estimate, so it was run again without the field."]}}, "minimum_thermal_conductivity": {"method": "Cahill and Pohl's formula, for comparison, with the speeds of sound from Voigt's averages of VASP's r²SCAN+rVV10 elastic constants. For those a learned potential proposed how the ions follow a strain.", "known_error": "For 17 films, the value at 300 K was a median 0.75 of the measured one, and 0.55 to 1.5 for eight in ten. It told them apart no better than one constant does.", "longitudinal_and_transverse_speeds_km_per_s": [9.93, 5.66], "at_300_k_w_per_m_k": 1.7, "at_high_temperature_w_per_m_k": 2.8}, "thermodynamics": {"method": "Our harmonic sums over the same r²SCAN+rVV10 modes of our DFT code, at constant volume.", "known_error": "They weren't checked against measurements. They leave out anharmonicity, expansion, the glass transition and the configurational entropy.", "heat_capacity_j_per_g_k": {"100 K": 0.179, "150 K": 0.344, "200 K": 0.513, "250 K": 0.677, "300 K": 0.83, "400 K": 1.09, "500 K": 1.29, "600 K": 1.44}, "vibrational_entropy_at_300_k_j_per_k_and_mole_of_atoms": 6.79, "zero_point_energy_mev_per_atom": 179.0}, "vibrations": {"method": "Our sums over the same harmonic r²SCAN+rVV10 modes and Allen–Feldman diffusivities of our DFT code, with the cells pooled. A participation ratio is 1 where all atoms share a mode's energy equally.", "known_error": "They weren't checked against measurements. In four cells of various glasses, VASP's wavenumbers agreed within about 5 cm⁻¹ (root mean square). So small a cell describes the lowest band poorly, and overstates a localised mode's participation ratio.", "columns": ["per cent of the modes", "their mean diffusivity in mm²/s", "per cent of the conductivity at 300 K", "their mean participation ratio at Γ"], "by_wavenumber_per_cm": {"0 to 200": [5.5, 1.24, 27.8, 0.31], "200 to 400": [14.5, 0.74, 38.3, 0.34], "400 to 600": [14.1, 0.516, 19.8, 0.37], "600 to 800": [15.7, 0.339, 9.7, 0.33], "800 to 1000": [12.9, 0.218, 3.1, 0.21], "1000 to 1200": [10.7, 0.138, 0.9, 0.16], "1200 to 1400": [10.8, 0.088, 0.3, 0.12], "1400 to 1600": [6.7, 0.043, 0.1, 0.09], "1600 to 1800": [1.6, 0.03, 0.0, 0.06], "2200 to 2400": [0.5, 0.001, 0.0, 0.01], "2400 to 2600": [0.1, 0.0, 0.0, 0.01], "2600 to 2800": [0.1, 0.0, 0.0, 0.01], "2800 to 3000": [1.9, 0.002, 0.0, 0.01], "3000 to 3200": [4.4, 0.001, 0.0, 0.01], "3200 to 3400": [0.7, 0.001, 0.0, 0.01], "3400 to 3600": [0.2, 0.0, 0.0, 0.01]}}, "notes_on_the_results": {"remarks": ["1 of the 6 melts ended with crystallites or stacked layers, and is left out."]}, "run_times": ["r²SCAN+rVV10 relaxation, perturbation theory and Allen–Feldman sums in our DFT code, 5 runs (116 to 119 atoms): 441 to 539 s each on 16 vCPUs (AMD EPYC).", "r²SCAN+rVV10 relaxation, perturbation theory with a field and Allen–Feldman sums in our DFT code (119 atoms): 651 s on 16 vCPUs (AMD EPYC)."]}